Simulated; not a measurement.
{"formula": "MgRuCuGa", "space_group": "F-43m", "property": "orbital make-up of the electronic states", "method": {"name": "r²SCAN, with Löwdin's projections of the states", "program": "our DFT code", "known_error": "In our tests on 61 crystals, our DFT code and VASP agreed within 0.05 eV on a centre and 1 point on a share nine times in ten, but another choice of orbitals often changes a share by 10 to 60% of itself, and typically moves a centre by 0.1 eV, or by 0.3 for an early metal's d and 0.7 for a metal's p."}, "notes": ["Our DFT code projects the states on free atoms' orbitals, made orthogonal by Löwdin's method, and our own script averages over energy, so counts and shares are approximate.", "A shell's centre is the mean energy of the middle 80% of its filled states, over all its element's atoms, and its marks are the means around their 10% and 90% points. Its count includes its share of the bonds, so a formally empty shell has one too.", "Energies are from the Fermi level, and states are counted down to −12 eV, or −17 for Ga 4s and Ga 4p. A shell may have gaps between its marks, so its centre is a mean and needn't be a level. Weight in a distant band can pull a mark far out, and the centre too.", "Densities of states are of both spins, and are converged to about 5%, except beside narrow peaks and in dips. Those at the Fermi level are averaged over about 0.1 eV, so beside a steep edge they take in its tail.", "The rest of the states lies in shells that aren't named, such as most elements' outer s, or in no orbital, as between the atoms. Most metals' empty p shells aren't projected on, so their neighbours' counts and shares take in part of that weight."], "values": {"filled_shells": {"Ru 4d": {"electrons_per_atom": 7.9, "centre_eV": -2.07, "lower_mark_eV": -4.5, "upper_mark_eV": -0.8}, "Cu 3d": {"electrons_per_atom": 9.7, "centre_eV": -3.67, "lower_mark_eV": -4.4, "upper_mark_eV": -2.6}, "Ga 4s": {"electrons_per_atom": 1.2, "centre_eV": -7.55, "lower_mark_eV": -9.2, "upper_mark_eV": -3.7}, "Ga 4p": {"electrons_per_atom": 2.7, "centre_eV": -3.86, "lower_mark_eV": -6.2, "upper_mark_eV": -1.3}}, "states_at_the_fermi_level_per_eV_per_atom": 0.41, "mean_states_per_eV_per_atom_in_ranges_from_the_fermi_level": {"−1.5 to 0 eV": 0.68, "−0.3 to 0 eV": 0.36, "0 to 0.3 eV": 0.42, "0 to 1.5 eV": 0.39}, "shares_at_the_fermi_level_percent": {"Ru 4d": 51, "Ga 4p": 21, "Cu 3d": 8, "Ga 4s": 2, "the rest": 17}, "states_at_the_fermi_level_per_eV_per_atom_of_its_element": {"Ru 4d": 0.83, "Cu 3d": 0.14, "Ga 4s": 0.034, "Ga 4p": 0.35}}, "structure": {"cell": {"a": 6.039}, "sites": [["Mg", "4a", 0, 0, 0], ["Ru", "4c", 0.25, 0.25, 0.25], ["Cu", "4d", 0.75, 0.75, 0.75], ["Ga", "4b", 0.5, 0.5, 0.5]], "relaxed_in": "r²SCAN", "starting_structure": "a calculated one from the Open Quantum Materials Database"}, "ground_state": {"method": "r²SCAN", "program": "our DFT code", "energy_above_hull_meV_per_atom": 102, "magnetic_order": "none"}, "notes_on_the_results": {"notes": ["Within 1.5 eV of the Fermi level the density of states, per eV and atom and averaged over about 0.1 eV, is highest (1.41) at −1.35 eV. It stays above half of that from −1.88 to −0.88 eV, which reaches beyond those 1.5 eV. Within 1.5 eV of the Fermi level it is lowest (0.25) at −0.55 eV."]}, "run_times": {"this_property": ["Our DFT code, r²SCAN single point with density of states (4 atoms, 10×10×10 k-mesh, 19×19×19 k-mesh for the density of states): 31 s on 4 vCPUs (Intel Xeon)."]}}